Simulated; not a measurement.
{"formula": "K2GaAs2", "space_group": "P2_1/c", "property": "electric field gradients and quadrupole couplings", "method": {"name": "r²SCAN+rVV10", "program": "dft", "known_error": "In our tests on 74 crystals, 83 quadrupole couplings of various elements lay typically 10% from the measured ones, and within 25% four times in five, though small ones can be far off."}, "notes": ["The gradients are for atoms at rest. Vzz is the tensor's principal value of largest size. A coupling is the size of eQVzz/h, for the isotope's tabulated quadrupole moment Q (Stone, IAEA, INDC(NDS)-0833, 2021). A site's number counts its element's sites in the structure's order.", "The remaining notes are on the crystal's structure and ground state.", "The gap in r²SCAN+rVV10 is typically 20 to 30% too narrow, by our tests."], "caution": "Some of these results are doubtful; see the notes after them.", "values": {"sites": {"K1": {"Vzz_1e21_V_per_m2": -1.52, "asymmetry": 0.87, "isotope": "39K", "quadrupole_coupling_size_MHz": 2.21, "highest_NQR_line_MHz": 1.24}, "K2": {"Vzz_1e21_V_per_m2": 0.81, "asymmetry": 0.49, "isotope": "39K", "quadrupole_coupling_size_MHz": 1.18, "highest_NQR_line_MHz": 0.613}, "K3": {"Vzz_1e21_V_per_m2": 1.35, "asymmetry": 0.87, "isotope": "39K", "quadrupole_coupling_size_MHz": 1.97, "highest_NQR_line_MHz": 1.1}, "K4": {"Vzz_1e21_V_per_m2": -1.88, "asymmetry": 0.27, "isotope": "39K", "quadrupole_coupling_size_MHz": 2.74, "highest_NQR_line_MHz": 1.39}, "Ga1": {"Vzz_1e21_V_per_m2": 14.0, "asymmetry": 0.14, "isotope": "69Ga", "quadrupole_coupling_size_MHz": 57.9, "highest_NQR_line_MHz": 29.1}, "Ga2": {"Vzz_1e21_V_per_m2": 14.2, "asymmetry": 0.07, "isotope": "69Ga", "quadrupole_coupling_size_MHz": 58.7, "highest_NQR_line_MHz": 29.4}, "As1": {"Vzz_1e21_V_per_m2": -6.27, "asymmetry": 0.98, "isotope": "75As", "quadrupole_coupling_size_MHz": 47.1, "highest_NQR_line_MHz": 27.1}, "As2": {"Vzz_1e21_V_per_m2": 11.3, "asymmetry": 0.63, "Vzz_axis": "at 32° to its shortest bond (to Ga)", "isotope": "75As", "quadrupole_coupling_size_MHz": 85.2, "highest_NQR_line_MHz": 45.3}, "As3": {"Vzz_1e21_V_per_m2": 21.3, "asymmetry": 0.69, "Vzz_axis": "at 64° to its shortest bond (to Ga)", "isotope": "75As", "quadrupole_coupling_size_MHz": 160, "highest_NQR_line_MHz": 86.3}, "As4": {"Vzz_1e21_V_per_m2": 21.4, "asymmetry": 0.51, "Vzz_axis": "towards a neighbouring As", "isotope": "75As", "quadrupole_coupling_size_MHz": 161, "highest_NQR_line_MHz": 84.0}}}, "structure": {"cell": {"a": 8.828, "b": 14.351, "c": 11.021, "beta": 118}, "sites": [["K", "4e", -0.0032, 0.1273, 0.0343], ["K", "4e", 0.2066, 0.1137, 0.5249], ["K", "4e", 0.4161, 0.6331, 0.0893], ["K", "4e", 0.4763, 0.1204, 0.9461], ["Ga", "4e", 0.0013, 0.0581, 0.7409], ["Ga", "4e", 0.1524, 0.716, 0.2514], ["As", "4e", 0.1046, 0.2153, 0.7729], ["As", "4e", 0.2117, 0.5523, 0.2528], ["As", "4e", 0.272, 0.5279, 0.7753], ["As", "4e", 0.3815, 0.6855, 0.7772]], "relaxed_in": "r²SCAN+rVV10", "starting_structure": "a measured one from the Crystallography Open Database"}, "ground_state": {"method": "r²SCAN+rVV10", "program": "dft", "energy_above_hull_meV_per_atom": 0, "magnetic_order": "none"}, "notes_on_the_results": {"notes": ["By Löwdin's projections, As2's p orbital along the axis of Vzz holds 1.13 electrons, and the two across it 1.49 each on average; As3's p orbital along the axis of Vzz holds 0.99 electrons, and the two across it 1.46 each on average; As4's p orbital along the axis of Vzz holds 1.00 electrons, and the two across it 1.47 each on average. These counts move charge from anions to cations, so they compare only between sites with like neighbours, and to about 0.03 electron. In our tests such counts followed large changes of a gradient, but not always those of about 10%.", "Where the asymmetry is near 1, Vzz's sign and axis say little."]}, "run_times": {"this_property": ["r²SCAN+rVV10 single point with electric field gradients (40 atoms, 40 k-points): 55 s on 16 vCPUs (AMD EPYC).", "r²SCAN+rVV10 single point (40 atoms, 40 k-points): 73 s on 16 vCPUs (AMD EPYC).", "Together these used 34 vCPU-minutes."]}}